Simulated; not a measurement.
{"formula": "TaS2", "space_group": "R3m", "property": "magnetic moments under pressure", "method": {"name": "r²SCAN+rVV10, from cells of slightly less and more volume with the shape and atoms relaxed, at 0 K", "program": "dft", "known_error": "In our tests of r²SCAN on three strongly magnetic metals, the net moment's fall with pressure was within 12% of the measured one in two of them, but three times too small in YFe₂, and in 29 crystals whose d ln m/d ln V was 1 or more, another meta-GGA found no magnetic order in half, and typically differed by a factor of two in the rest."}, "notes": ["Its molecules, chains or layers are only weakly bound to one another, so the modulus, and any slope per GPa, is rough.", "The values leave out spin–orbit coupling."], "caution": "Some of these results are doubtful; see the notes after them.", "values": {"log_moment_slope_with_log_volume": null, "hydrostatic_bulk_modulus_GPa": 37.9}, "structure": {"cell": {"a": 3.344, "c": 36.008}, "sites": [["Ta", "3a", 0, 0, 0], ["Ta", "3a", 0, 0, 0.166], ["S", "3a", 0, 0, 0.2909], ["S", "3a", 0, 0, 0.4564], ["S", "3a", 0, 0, 0.5423], ["S", "3a", 0, 0, 0.7091]], "relaxed_in": "r²SCAN+rVV10", "starting_structure": "a calculated one from the Materials Project"}, "ground_state": {"method": "r²SCAN+rVV10", "program": "dft", "energy_above_hull_meV_per_atom": 6, "magnetic_order": "ferromagnetic"}, "notes_on_the_results": {"notes": ["With 2% less and more volume (steps of 0.02 in ln V), and the shape and atoms relaxed, in the same magnetic order, the pressure changes by +0.82 and −0.70 GPa, which is a bulk modulus of 37.9 GPa. Each 1% of volume changes a by 0.12% and c by 0.76%.", "The integral of the spin density's size, which is 0.09 μB per atom, changes by −35.77% when squeezed and by +4.49% when stretched. Those make no single slope, as where the spin state changes. The squeezed side alone gives a d ln m/d ln V of 17.88 and the stretched side 2.25, and neither counts as a result.", "The remaining notes are on the crystal's structure and ground state.", "The crystal lies 6 meV per atom above another structure of this formula, a measured one (COD 9007815) in space group P6_3/mmc.", "DFT often gives a metal weak moments that the real one lacks, so this one's may not be real."]}, "run_times": {"this_property": ["r²SCAN+rVV10 relaxation in a fixed cell, with its SCF unconverged, 2 runs (6 atoms, 1,024 k-points, spin-polarised): 2.2 to 2.8 min each on 16 vCPUs (AMD EPYC).", "r²SCAN+rVV10 relaxation in a fixed cell, 5 runs (6 atoms, 1,024 k-points, spin-polarised): from 41 s (5 steps) to 3.3 min (7 steps) on 16 vCPUs, summing to 10 min.", "Together these used 4.1 vCPU-hours."]}}